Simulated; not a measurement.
{"formula": "Rb2O", "space_group": "Fm-3m", "property": "a structure, formation energy and energy above competing phases from up to four learned potentials", "method": {"name": "a look by learned potentials, starting from the crystal as relaxed in r²SCAN+rVV10", "program": "UPET 0.3.1; MACE 0.3.16; ASE 3.30", "run_in": "the learned potential PET-MAD", "as_run": ["Learned potentials relaxed the crystal again, with its symmetry kept, so the structure and all values here come from their relaxations and not from DFT's. They give no moments and no gap. This is PET-MAD's structure."], "in_general": "Up to four learned potentials, and not DFT, relax the crystal, its elements and its likeliest competing phases: PET-MAD 1.6 and PET-OMATPES, which learned r²SCAN, and PET-OMat and MACE-MPA-0, which learned PBE. The first that suits it gives the values. None has dispersion or tells magnetic orders apart. For nine in ten dense, nonmagnetic crystals, volume was within 1% of r²SCAN's, and energy above competing phases within 25 meV per atom. ASE relaxes each structure, and our own scripts compare their energies. A gas is taken as a solid, with a fixed correction to r²SCAN's gas in the potentials that learned that functional."}, "notes": ["potential | learned from | space group | volume (Å³ per atom) | formation energy (eV per atom) | height above the lowest mixture (meV per atom) | height above the formula's lowest other listed structure (meV per atom)", "Fixed settings of the potentials' relaxations of a crystal and its competing phases, unless a run says otherwise: BFGS moves the atoms and the cell together, in steps of up to 0.15 Å, until the forces are under 0.003 eV/Å or ten energies in a row lie within 0.04 meV per atom. It stops after 300 steps, or fewer in a cell of over 20 atoms, and has then settled only if its energy moved by under 2 meV per atom in the last fifth of those steps."], "values": {"volume_in_a_learned_potential_at_its_own_relaxed_structure_in_Å³_per_atom": 25.71, "formation_energy_in_a_learned_potential_at_its_own_relaxed_structures_in_eV_per_atom": -1.061, "energy_above_competing_phases_in_a_learned_potential_at_its_own_relaxed_structures_in_meV_per_atom": -121}, "structure": {"cell": {"a": 6.691}, "sites": [["Rb", "8c", 0.25, 0.25, 0.25], ["O", "4a", 0, 0, 0]], "relaxed_in": "r²SCAN+rVV10", "starting_structure": "a measured one from the Crystallography Open Database"}, "notes_on_the_results": {"notes": ["Learned potentials relaxed the crystal again, with its symmetry kept, so the structure and all values here come from their relaxations and not from DFT's. They give no moments and no gap. This is PET-MAD's structure.", "Relaxed Rb₂O: space group Fm-3m, 3 atoms in the primitive cell, 25.71 Å³ per atom, 4.02 g/cm³", "{\"group\": \"Fm-3m\", \"cell\": {\"a\": 6.757}, \"sites\": [[\"Rb\", \"8c\", 0.25, 0.25, 0.25], [\"O\", \"4a\", 0, 0, 0]]}", "Neighbours: Rb has 4 O at 2.93 Å [RbO₄ tetrahedron]. O has 8 Rb at 2.93 Å [ORb₈ cube]. The shortest Rb–Rb distance is 3.38 Å.", "PET-MAD | r²SCAN | Fm-3m | 25.71 | −1.061 | −121 | −23", "PET-OMATPES | r²SCAN | Fm-3m | 25.62 | −1.140 | −134 | −21", "PET-OMat | PBE | Fm-3m | 26.95 | −0.908 | −77 | −28", "MACE-MPA-0 | PBE | Fm-3m | 26.47 | −0.878 | −78 | −16", "Each potential's energies are on its own scale. It relaxed the elements too, and the listed phases that were likeliest to compete: 5 compounds of other formulas and one other structure of this formula. In PET-MAD the energy above these competing phases is −121 meV per atom, which is the height above the mixture.", "In each potential, the lowest mixture is 78% Rb₅O₂ (from Alexandria, space group C2/c) and 22% Rb₂O₂ (from the Materials Project, space group Immm), by atoms. In PET-MAD, PET-OMATPES and PET-OMat, the formula's lowest other listed structure is Rb₂O (from the Materials Project, space group Pnma). In MACE-MPA-0, it is Rb₂O (from the Materials Project, space group Cmce, relaxed from Pnma).", "Relaxing the crystal took 2 steps in PET-MAD, 2 steps in PET-OMATPES (from PET-MAD's result), 3 steps in PET-OMat and 2 steps in MACE-MPA-0."]}, "run_times": {"this_calculation": ["The learned potentials MACE-MPA-0, PET-MAD, PET-OMat and PET-OMATPES, relaxation in each, 13 runs: from 12 s (3 atoms) to 48 s (8 atoms) on 4 vCPUs, summing to 6.5 min."]}}